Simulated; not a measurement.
{"formula": "BAs", "space_group": "F-43m", "property": "relaxed structure and ground state", "method": {"name": "r²SCAN0", "program": "dft", "in_general": "The crystal is relaxed with density functional theory in a plane-wave PAW code, using r²SCAN0, a hybrid of r²SCAN with a quarter of exact exchange, with spin. DFT starts from a learned potential's guess (PET-MAD or PET-OMat) where that lies near the starting structure, and from the starting structure too where the guess goes far. A few collinear magnetic orders are tried wherever a moment survives, and the relaxation keeps the starting symmetry unless such an order lowers it. All this is at 0 K, for perfectly ordered crystals, without zero-point energy, spin–orbit coupling, a Hubbard U or long-range dispersion forces. Here r²SCAN relaxes each crystal first and searches its magnetic orders. r²SCAN0 then relaxes it again on a coarser k-mesh, and its energy is corrected to the usual mesh by the change that r²SCAN shows between the two. In HSE06, where we tested it, that leaves an error of about 2 meV per atom in an insulator, and up to 20 in a metal. Where both functionals give a crystal no moments and a gap of over 0.15 eV, and r²SCAN shows that the coarser mesh displaces its structure, that is corrected in the same way."}, "values": {"volume_Å3_per_atom": 13.48, "density_g_per_cm3": 5.28, "formation_energy_eV_per_atom": -0.145, "band_gap_eV": 2.57, "least_direct_gap_eV": 4.84, "magnetic_order": "none"}, "structure": {"cell": {"a": 4.76}, "sites": [["B", "4a", 0, 0, 0], ["As", "4c", 0.25, 0.25, 0.25]], "relaxed_in": "r²SCAN0", "starting_structure": "a measured one from the Crystallography Open Database", "before_relaxation": {"space_group": "F-43m", "cell": {"a": 4.777}, "sites": [["B", "4a", 0, 0, 0], ["As", "4c", 0.25, 0.25, 0.25]]}}, "measured": ["Measured at an unlisted temperature: a = 4.777 Å (Wyckoff, Crystal Structures, volume 1, 1963; COD 9008833). The relaxed volume is 1.1% smaller."], "notes_on_the_results": {"notes": ["Relaxed BAs: space group F-43m, 2 atoms in the primitive cell, 13.48 Å³ per atom, 5.28 g/cm³", "Neighbours: B has 4 As at 2.06 Å. As has 4 B at 2.06 Å.", "Formation energy: −0.145 eV per atom, from α-rhombohedral B (space group R-3m) and grey As (space group R-3m).", "Magnetism: no moments.", "r²SCAN had relaxed the crystal to 13.69 Å³ per atom.", "Band gap (r²SCAN0): 2.57 eV, indirect, from Γ to a point near k = (0.78, 0, 0). The least direct gap is 4.84 eV, at Γ. On this structure r²SCAN's gap is 1.36 eV, and its least direct gap is 3.45 eV. Here k is in the reciprocal axes of the conventional cell."]}, "run_times": {"this_calculation": ["r²SCAN single point, 4 runs (2 atoms): from 1 s (11×11×11 k-mesh) to 2 s (12×12×12 k-mesh) on 4 vCPUs (Intel Xeon), summing to 6 s.", "r²SCAN relaxation (2 atoms, 7×7×7 k-mesh, 3 steps): 2 s on 4 vCPUs (Intel Xeon).", "r²SCAN0 relaxation (2 atoms, 6×6×6 k-mesh, 4 steps): 10 s on 16 vCPUs (Intel Xeon).", "r²SCAN single point with band energies, 2 runs (2 atoms, 7×7×7 k-mesh): 1 s (bands at 73 k-points) and 1 s (bands at 8 k-points) on 4 vCPUs (Intel Xeon).", "r²SCAN0 single point with band energies (2 atoms, 8×8×8 k-mesh, bands at 2 k-points): 11 s on 16 vCPUs (Intel Xeon).", "Together these used 6.3 vCPU-minutes."]}}